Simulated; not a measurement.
{"series": "Crystals of Cd with 2 ligands bound by 1 Br", "what_changes": "the ligands, or the crystal's form", "about": "These values are gathered from the members' own records, and the series may have further members that aren't given here. A pair of members is compared in the methods that have both. The methods disagree on it if two put it in opposite orders, each by more than any stated margin, and it's otherwise too close to tell if one is within that margin. Signs are counted likewise. A percentage is null where the mean size is within the margin. Agreement between methods doesn't show that they're right.", "quantities": [{"quantity": "the static energy of sublimation, in kJ/mol", "methods_and_checks": ["Plane-wave PAW DFT in VASP 6.6.1, at 520 eV, without spin–orbit coupling. rev-vdW-DF2 relaxed the crystal, with its cell and in its starting symmetry unless a mode at Γ proved clearly unstable, and the free molecule. r²SCAN-D4, r²SCAN+rVV10 and, in all but the dearest crystals, PBE0-D4 are single points on those structures. The compound is taken to stay this crystal and to evaporate whole: melting, other crystal forms, the loss of a ligand and decomposition weren't calculated, so a value doesn't show that it can be sublimed. In a check against measurements, rev-vdW-DF2 met our marks for enthalpies and temperatures, but missed our mark for changes between like compounds. They're mostly halides, carbonyls, cyclopentadienyls and β-diketonates, with no amide or alkoxide. Some vibrations, single points and gases' shapes were redone after its first scores. On 69 measured crystals the enthalpy's mean error was 13% in rev-vdW-DF2, 13% in r²SCAN-D4, 19% in r²SCAN+rVV10 and 11% in PBE0-D4, with biases of +8%, +3%, +17% and +3%. Part of that is the measurements', as two of one compound differ by 13% on average, in the 39 that have several. In rev-vdW-DF2 the change between 92 like pairs was off by 14 kJ/mol (81% of its mean size), with the right sign in 40 of the 53 changes of 10 kJ/mol or more. On 29, the kelvins at which a measured pressure is reached were off by 8%, 12%, 8% and 12%, in that order of methods, and the pressures by a mean 1.0, 1.6, 1.0 and 1.7 powers of ten. For the 16 metal-organics, hypothetical packings included, log10 of the calculated pressure over the measured one averaged +1.2, +1.9, +0.1 and +2.4, and 9 M(acac)3's entropies of sublimation were 12 to 20% too high, which r²SCAN+rVV10's high enthalpies offset. Hypothetical packings were off by 24% in 25 enthalpies and 15% in 6 temperatures, in rev-vdW-DF2. The worst temperature, ZrBr4's, was off by -44%."], "members": [{"member": "CdBr2 in P6_3mc, COD 8104257", "note": "Its crystal is joined without end, and has no separate molecules. The series' name and static energies go by its monomer. A second DFT program, our DFT code, repeated 44 early crystals' static energies on the same structures. It differed by a mean 1.5% in r²SCAN+rVV10, but was always lower in rev-vdW-DF2: by 4 to 7% for compounds with carbon, and by up to 18% for halides.", "rev-vdW-DF2": 153.2, "r²SCAN-D4": 168.6, "r²SCAN+rVV10": 180.2, "PBE0-D4": 171.3}, {"member": "CdBr2 in R-3m, COD 9009124", "note": "Its crystal is joined without end, and has no separate molecules. The series' name and static energies go by its monomer. The relaxed volume is unusually far from the measured one. A second DFT program, our DFT code, repeated 44 early crystals' static energies on the same structures. It differed by a mean 1.5% in r²SCAN+rVV10, but was always lower in rev-vdW-DF2: by 4 to 7% for compounds with carbon, and by up to 18% for halides.", "rev-vdW-DF2": 153.1, "r²SCAN-D4": 168.6, "r²SCAN+rVV10": 180.2, "PBE0-D4": 171.2}], "agreement": {"margin": 2.0, "all methods": {"on_each_member's_sign": {"agree": 2, "disagree": 0}, "on_each_pair's_order": {"agree": 0, "disagree": 0, "too_close_to_tell": 1}}, "r²SCAN-D4 against rev-vdW-DF2": {"on_each_member's_sign": {"agree": 2, "disagree": 0}, "on_each_pair's_order": {"agree": 0, "disagree": 0, "too_close_to_tell": 1}, "mean_difference": 15.5, "mean_absolute_difference_as_percent_of_the_mean_size": 10.1, "mean_absolute_difference_in_changes_between_members_as_percent_of_their_mean_size": null}, "r²SCAN+rVV10 against rev-vdW-DF2": {"on_each_member's_sign": {"agree": 2, "disagree": 0}, "on_each_pair's_order": {"agree": 0, "disagree": 0, "too_close_to_tell": 1}, "mean_difference": 27.0, "mean_absolute_difference_as_percent_of_the_mean_size": 17.7, "mean_absolute_difference_in_changes_between_members_as_percent_of_their_mean_size": null}, "PBE0-D4 against rev-vdW-DF2": {"on_each_member's_sign": {"agree": 2, "disagree": 0}, "on_each_pair's_order": {"agree": 0, "disagree": 0, "too_close_to_tell": 1}, "mean_difference": 18.1, "mean_absolute_difference_as_percent_of_the_mean_size": 11.8, "mean_absolute_difference_in_changes_between_members_as_percent_of_their_mean_size": null}}}, {"quantity": "the temperature at which the crystal's vapour pressure is 133 Pa, in K", "methods_and_checks": ["Plane-wave PAW DFT in VASP 6.6.1, at 520 eV, without spin–orbit coupling. rev-vdW-DF2 relaxed the crystal, with its cell and in its starting symmetry unless a mode at Γ proved clearly unstable, and the free molecule. r²SCAN-D4, r²SCAN+rVV10 and, in all but the dearest crystals, PBE0-D4 are single points on those structures. The compound is taken to stay this crystal and to evaporate whole: melting, other crystal forms, the loss of a ligand and decomposition weren't calculated, so a value doesn't show that it can be sublimed. Every method shares rev-vdW-DF2's harmonic vibrations. The crystal has no thermal expansion or disorder, which overstates the entropy of sublimation and the pressure. The gas is ideal, with one conformer and any mirror image. Above its melting point the real pressure is the liquid's, which is lower. In a check against measurements, rev-vdW-DF2 met our marks for enthalpies and temperatures, but missed our mark for changes between like compounds. They're mostly halides, carbonyls, cyclopentadienyls and β-diketonates, with no amide or alkoxide. Some vibrations, single points and gases' shapes were redone after its first scores. On 69 measured crystals the enthalpy's mean error was 13% in rev-vdW-DF2, 13% in r²SCAN-D4, 19% in r²SCAN+rVV10 and 11% in PBE0-D4, with biases of +8%, +3%, +17% and +3%. Part of that is the measurements', as two of one compound differ by 13% on average, in the 39 that have several. In rev-vdW-DF2 the change between 92 like pairs was off by 14 kJ/mol (81% of its mean size), with the right sign in 40 of the 53 changes of 10 kJ/mol or more. On 29, the kelvins at which a measured pressure is reached were off by 8%, 12%, 8% and 12%, in that order of methods, and the pressures by a mean 1.0, 1.6, 1.0 and 1.7 powers of ten. For the 16 metal-organics, hypothetical packings included, log10 of the calculated pressure over the measured one averaged +1.2, +1.9, +0.1 and +2.4, and 9 M(acac)3's entropies of sublimation were 12 to 20% too high, which r²SCAN+rVV10's high enthalpies offset. Hypothetical packings were off by 24% in 25 enthalpies and 15% in 6 temperatures, in rev-vdW-DF2. The worst temperature, ZrBr4's, was off by -44%."], "members": [{"member": "CdBr2 in P6_3mc, COD 8104257", "note": "Its crystal is joined without end, and has no separate molecules. The series' name and static energies go by its monomer. A second DFT program, our DFT code, repeated 44 early crystals' static energies on the same structures. It differed by a mean 1.5% in r²SCAN+rVV10, but was always lower in rev-vdW-DF2: by 4 to 7% for compounds with carbon, and by up to 18% for halides.", "rev-vdW-DF2": 679.0, "r²SCAN-D4": 751.0, "r²SCAN+rVV10": 806.0, "PBE0-D4": 764.0}, {"member": "CdBr2 in R-3m, COD 9009124", "note": "Its crystal is joined without end, and has no separate molecules. The series' name and static energies go by its monomer. The relaxed volume is unusually far from the measured one. A second DFT program, our DFT code, repeated 44 early crystals' static energies on the same structures. It differed by a mean 1.5% in r²SCAN+rVV10, but was always lower in rev-vdW-DF2: by 4 to 7% for compounds with carbon, and by up to 18% for halides.", "rev-vdW-DF2": 681.0, "r²SCAN-D4": 755.0, "r²SCAN+rVV10": 810.0, "PBE0-D4": 767.0}], "agreement": {"margin": 5.0, "all methods": {"on_each_member's_sign": {"agree": 2, "disagree": 0}, "on_each_pair's_order": {"agree": 0, "disagree": 0, "too_close_to_tell": 1}}, "r²SCAN-D4 against rev-vdW-DF2": {"on_each_member's_sign": {"agree": 2, "disagree": 0}, "on_each_pair's_order": {"agree": 0, "disagree": 0, "too_close_to_tell": 1}, "mean_difference": 73.0, "mean_absolute_difference_as_percent_of_the_mean_size": 10.7, "mean_absolute_difference_in_changes_between_members_as_percent_of_their_mean_size": null}, "r²SCAN+rVV10 against rev-vdW-DF2": {"on_each_member's_sign": {"agree": 2, "disagree": 0}, "on_each_pair's_order": {"agree": 0, "disagree": 0, "too_close_to_tell": 1}, "mean_difference": 128.0, "mean_absolute_difference_as_percent_of_the_mean_size": 18.8, "mean_absolute_difference_in_changes_between_members_as_percent_of_their_mean_size": null}, "PBE0-D4 against rev-vdW-DF2": {"on_each_member's_sign": {"agree": 2, "disagree": 0}, "on_each_pair's_order": {"agree": 0, "disagree": 0, "too_close_to_tell": 1}, "mean_difference": 85.5, "mean_absolute_difference_as_percent_of_the_mean_size": 12.6, "mean_absolute_difference_in_changes_between_members_as_percent_of_their_mean_size": null}}}]}